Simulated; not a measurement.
{"formula": "CdBe2Se3", "space_group": "Fdd2", "property": "point defect", "of": {"defect": "Fe on Cd's site"}, "method": {"name": "r²SCAN supercell at one k-point, searched from several starting structures in PBEsol, corrected for its size, and set against HSE06's band edges", "program": "VASP 6.6.1, with our DFT code for the band edges and the permittivity, and pydefect 0.10.1 for the correction", "known_error": "Twenty-nine levels of Ti to Cu, nearly all in tetrahedral semiconductors, were 0.2 eV from measured ones on average, but both in gaps of over 3.5 eV were 0.8 too high; formation energies were 0.5 eV off for Schottky and Frenkel pairs, nearly all in halides, and a like calculation of neutral oxygen vacancies was 0.8 eV off."}, "notes": ["Charges from +2 to −2 were calculated, in a supercell of 72 atoms whose images lie 10.8 Å apart. There, at one mean-value k-point, away from Γ, VASP relaxed 25 defect structures with PBEsol, and then, with r²SCAN, the best at each charge that the defect held. A relaxation stops, often at its first step in the second functional, once it is predicted to gain under 4 meV more in the first or 8 meV in the second, and that gain is counted. One that runs out of steps may have up to 50 meV left. The size correction (after Kumagai and Oba) uses a static permittivity of 8.8 to 9.3 by axis.", "Where Fe has a partly filled d or f shell, its levels are less sure, since r²SCAN misplaces such a shell.", "An electron that might trap itself beside it wasn't sought. Only the nearest neighbours are listed, so longer bonds may be left out. HSE06 often makes so wide a gap too narrow, by a few tenths of an eV or, in the widest, by over 2 eV, so levels may lie further from one edge or both than is given, and one just inside the true gap may be missed. The edges' error also passes into the formation energies of charged states, and of those with a shallow or localised carrier.", "The remaining notes are on the crystal's structure and ground state.", "The gap in r²SCAN is typically 20 to 30% too narrow, by our tests."], "caution": "Some of these results are doubtful; see the notes after them.", "structure": {"cell": {"a": 7.817, "b": 23.376, "c": 10.769}, "sites": [["Cd", "16b", 0.0056, 0.172, 0], ["Be", "8a", 0, 0, 0.0007], ["Be", "8a", 0, 0, 0.4989], ["Be", "16b", 0.0016, 0.1649, 0.4972], ["Se", "16b", 0.0033, 0.2635, 0.1389], ["Se", "16b", 0.0268, 0.4243, 0.6218], ["Se", "16b", 0.0283, 0.082, 0.6102]], "relaxed_in": "r²SCAN", "starting_structure": "a calculated one from the Alexandria database"}, "values": {"host_band_gap_eV": 3.34, "stable_charges": [1, 0, -1], "transition_levels": [{"charges": "+1/0", "above_valence_band_eV": 0.71, "below_conduction_band_eV": 2.63}, {"charges": "0/-1", "above_valence_band_eV": 2.52, "below_conduction_band_eV": 0.83}], "formation_energy_with_fermi_level_at_valence_band_top_eV": {"+1": -0.5, "0": 0.21, "-1": 2.73}, "formation_energy_with_fermi_level_in_mid_gap_eV": 0.21, "growth_for_these_energies": {"favours_the_defect": "most", "chemical_potentials_from_elements_at_0_K_eV": {"Fe": 0.0, "Cd": -0.71}, "in_equilibrium_with": ["the phases into which the crystal would decompose, in its place", "solid CdSe from the Materials Project", "solid FeSe from the Materials Project"]}, "unpaired_electrons": {"+1": 5, "0": 4, "-1": 3}, "capture_of_a_carrier": {"charge_before": -1, "captures": "hole", "zero_phonon_line_eV": 2.52, "relaxation_energy_eV": 0.19, "mean_phonon_energy_meV": 53, "huang_rhys_factor": 3.6, "classical_barrier_to_nonradiative_capture_eV": 7.23, "emission_peak_if_radiative_eV": 2.33, "emission_width_at_300_K_eV": 0.27}}, "ground_state": {"method": "r²SCAN", "program": "our DFT code", "energy_above_hull_meV_per_atom": 52, "magnetic_order": "none"}, "notes_on_the_results": {"notes": ["Aligned by the mean electrostatic potential, HSE06's valence-band top lies 0.31 eV below r²SCAN's, and its conduction-band bottom 0.11 eV above r²SCAN's, whose gap is 2.92 eV with the supercell's settings. Unless it is said below, a deep level stays put while those edges move, so its depth changes by that edge's shift.", "At a charge of 0, with four unpaired electrons and 94% of the atoms' spin on one Fe, it has 4 Se at 2.46 to 2.49 Å, where Cd had 4 Se at 2.61 Å. At a charge of −1, with three unpaired electrons and 99% of the atoms' spin on one Fe, it has 4 Se at 2.44 to 2.49 Å, where Cd had 4 Se at 2.61 Å. At a charge of +1, with five unpaired electrons and 84% of the atoms' spin on one Fe, it has 4 Se at 2.42 to 2.45 Å, where Cd had 4 Se at 2.61 Å.", "These energies put the crystal 52 meV per atom above its competing phases of other formulas, so it is taken as level with them, which narrows the chemical potentials' range or fixes them.", "At a charge of −1 the defect can capture a hole from the valence-band top, which frees 2.52 eV. The atoms then move, by 1.2 amu^½ Å in mass-weighted distance, and give 0.19 eV to phonons, so the emission peaks at 2.33 eV. Of that relaxation, 0.10 eV is the correction for the cell's size, mostly for the ions' polarisation beyond it. The motion and its forces are only those within the cell. By the forces that set off that motion, the phonons' mean energy is 53 meV, and so the Huang–Rhys factor is 3.6. That makes the band 0.23 eV wide at half its height in the cold, and 0.27 eV at 300 K. The two states' parabolas cross 7.2 eV up, which is the classical barrier to capture without light. Any error in HSE06's gap passes into these energies. Stiff modes rule the phonons' mean energy, so the Huang–Rhys factor is a lower bound. This isn't the light of a transition within Fe's own d or f shells, which wasn't calculated. In our tests in GaN, this method's emission peaks were 0.15 to 0.9 eV too low.", "With the Fermi level at the valence-band top, the formation energy is 1.12 eV at a charge of +2. By these runs that charge is never stable, and in a larger cell the defect may not keep it.", "With the Fermi level less than 0.50 eV above the valence-band top, or less than 0.61 eV below the conduction-band bottom, its energy is below zero, so it would form until it had pushed the Fermi level back. No growth is in equilibrium with so unstable a crystal. Its own atoms' chemical potentials are on average 0.05 eV higher than those that are used, and one element's may be many times that, which would shift the formation energies, but not the levels."]}, "run_times": {"this_property": ["Our DFT code, r²SCAN single point (24 atoms, 25 k-points): 26 s on 4 vCPUs (AMD EPYC).", "Our DFT code, HSE06 single point with band energies (24 atoms, 25 k-points, bands at 2 k-points): 4.1 min on 16 vCPUs (AMD EPYC).", "Our DFT code, r²SCAN single point with band energies (24 atoms, 48 k-points, bands at 4 k-points): 36 s on 4 vCPUs (AMD EPYC).", "Our DFT code, r²SCAN DFPT Γ-point phonons, permittivity and Born charges with their ground state (24 atoms, 32 k-points, further k-points of its own for the field's response): 3.4 min on 16 vCPUs (AMD EPYC).", "pydefect, finite-size charge corrections, 27 runs: 2 to 4 s each on 4 vCPUs, summing to 66 s.", "Its runs, timed or not, include those on the perfect crystal, and any on an element, but not those behind its hull of competing phases."]}}